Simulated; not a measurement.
{"formula": "Bi7Fe3Ti3O21", "space_group": "Cm", "property": "band gap and magnetic moments under pressure", "method": {"name": "r²SCAN+U (U = 2.5 eV on Fe and 1.4 eV on Ti), from cells of slightly less and more volume with the shape and atoms relaxed, at 0 K", "program": "dft", "known_error": "In our tests of r²SCAN on nine mostly stiff crystals without moments, the gap's dE/d ln V was on average 1.0 eV from the measured one and its dE/dP 7 meV per GPa, though a soft crystal's error per GPa can be many times that, and those tests say nothing of a magnet's slopes."}, "notes": ["The slopes leave out spin–orbit coupling, which can change them.", "The remaining notes are on the crystal's structure and ground state.", "In our tests on oxides, the gap in r²SCAN with a U missed measured ones by 0.5 eV on average, and was about as often too wide as too narrow.", "With spin–orbit coupling a gap in r²SCAN+U is usually too narrow, so it needn't be nearer the real one than the gap without.", "r²SCAN+U can choose the wrong magnetic order, or give one to a crystal that really has none."], "caution": "Some of these results are doubtful; see the notes after them.", "structure": {"cell": {"a": 5.707, "b": 5.55, "c": 28.331, "beta": 95.35}, "sites": [["Bi", "2a", 0, 0, 0], ["Bi", "2a", 0.0337, 0, 0.1657], ["Bi", "2a", 0.0862, 0, 0.3052], ["Bi", "2a", 0.1584, 0, 0.4589], ["Bi", "2a", 0.2425, 0, 0.6014], ["Bi", "2a", 0.3242, 0, 0.7426], ["Bi", "2a", 0.4475, 0, 0.9118], ["Fe", "2a", 0.4874, 0, 0.2409], ["Fe", "2a", 0.6211, 0, 0.5219], ["Fe", "2a", 0.7017, 0, 0.6639], ["Ti", "2a", 0.4377, 0, 0.0971], ["Ti", "2a", 0.5617, 0, 0.3809], ["Ti", "2a", 0.7888, 0, 0.8109], ["O", "2a", 0.3747, 0, 0.0341], ["O", "2a", 0.4124, 0, 0.1721], ["O", "2a", 0.4679, 0, 0.3127], ["O", "2a", 0.5329, 0, 0.4486], ["O", "2a", 0.6142, 0, 0.5907], ["O", "2a", 0.694, 0, 0.7328], ["O", "2a", 0.7925, 0, 0.8728], ["O", "4b", -0.0046, 0.2594, 0.7985], ["O", "4b", 0.1498, 0.2407, 0.1078], ["O", "4b", 0.1619, 0.2489, 0.9545], ["O", "4b", 0.1994, 0.2319, 0.2453], ["O", "4b", 0.2586, 0.2414, 0.3798], ["O", "4b", 0.3329, 0.235, 0.5157], ["O", "4b", 0.412, 0.2339, 0.658]], "relaxed_in": "r²SCAN+U (U = 2.5 eV on Fe and 1.4 eV on Ti)", "starting_structure": "a calculated one from the Materials Project"}, "values": {"gap_slope_with_pressure_meV_per_GPa": -23.4, "gap_slope_with_log_volume_eV": 1.83, "least_direct_gap_slope_with_log_volume_eV": 1.83, "log_moment_slope_with_log_volume": 0.15, "hydrostatic_bulk_modulus_GPa": 78.3}, "ground_state": {"method": "r²SCAN+U", "program": "dft", "energy_above_hull_meV_per_atom": 30, "band_gap_eV": 2.39, "band_gap_with_spin_orbit_eV": 2.19, "magnetic_order": "antiferromagnetic"}, "notes_on_the_results": {"notes": ["With 2% less and more volume (steps of 0.02 in ln V), and the shape and atoms relaxed, in the same magnetic order, the pressure changes by +1.68 and −1.45 GPa, which is a bulk modulus of 78.3 GPa. Each 1% of volume changes a by 0.49%, b by 0.27% and c by 0.24%, and the angles too.", "The r²SCAN+U gap changes by −38 meV when squeezed and by +35 meV when stretched, so dE/d ln V is 1.83 eV and dE/dP is −23.4 meV per GPa.", "The gap stays direct, so the least direct gap has nearly the same slope.", "The integral of the spin density's size, which is 0.41 μB per atom, changes by −0.30% when squeezed and by +0.31% when stretched, so d ln m/d ln V is 0.15.", "Its elastic constants didn't settle whether the structure is mechanically stable, and these results are for it with its symmetry kept.", "The remaining notes are on the crystal's structure and ground state.", "The ground state's band edges weren't searched for again with spin–orbit coupling, so its gap with that may be too wide."]}, "run_times": {"this_property": ["r²SCAN+U relaxation in a fixed cell, 7 runs (68 atoms, 40 k-points, spin-polarised): from 5.4 min (6 steps) to 15 min (11 steps) on 16 vCPUs (Intel Xeon), summing to 68 min.", "r²SCAN+U single point with band energies, 3 runs (68 atoms, 40 k-points, bands at 26 k-points, spin-polarised): 2.4 to 4.7 min each on 16 vCPUs (Intel Xeon), summing to 10 min.", "Together these used 21 vCPU-hours."]}}